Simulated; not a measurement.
{"formula": "Zr4CoP", "space_group": "P4/mcc", "property": "magnetocrystalline anisotropy and orbital moments", "method": {"name": "r²SCAN with spin–orbit coupling, in the projected form, by second variation, summed by tetrahedra", "program": "dft", "known_error": "On 20 ferromagnetic metals in our tests, given their measured structures and orders, it had the measured easy direction for 16 and the anisotropy constant within a factor of two for 10, but another order can reverse its sign. r²SCAN has no unique form for spins that can tilt. On 60 random magnets with small cells, in the DFT code but with smearing, older PAW data and coarser k-meshes, the spin–orbit part in its multicollinear form, which we trust less, differed from the projected form's by a median of 21%, and had the other sign for 6. In the projected form, second variation came within 10% of self-consistent runs for 56 of the 58 of those that had both."}, "notes": ["The anisotropy is for 0 K, and includes the dipolar energy. We haven't tested the orbital moments against measurements.", "The remaining notes are on the crystal's structure and ground state.", "r²SCAN puts the magnetic metals Cr, Fe and Co too low in energy beside many of their compounds, so one that has been made can seem unstable, most of all where that element is among its competing phases."], "caution": "The crystal's structure or ground state is in some doubt; see the notes after the results.", "structure": {"cell": {"a": 6.386, "c": 5.46}, "sites": [["Zr", "8m", 0.1592, 0.3307, 0], ["Co", "2a", 0, 0, 0.25], ["P", "2c", 0.5, 0.5, 0.25]], "relaxed_in": "r²SCAN", "starting_structure": "a calculated one from the Materials Project"}, "values": {"anisotropy_constant_MJ_per_m3": -0.48, "anisotropy_energy_meV_per_magnetic_atom": -0.33, "easy_plane_at_right_angles_to": "c", "direction_is_clear_of_the_k_point_error": true, "orbital_moments_μB": {"spins along c": {"Zr": -0.004, "Co": 0.031}, "spins along a": {"Zr": -0.003, "Co": 0.021}}}, "ground_state": {"method": "r²SCAN", "program": "dft", "energy_above_hull_meV_per_atom": 117, "magnetic_order": "ferrimagnetic", "kind_of_order_is_decided_in_this_method": false}, "notes_on_the_results": {"notes": ["Spin–orbit coupling is added to the collinear state by second variation. In r²SCAN the spin moments within atomic spheres are Zr 0.05, Co −0.35 μB.", "The spins lie in the plane at right angles to c. Along c they cost 0.335 meV per magnetic atom more, so K = −0.48 MJ/m³, to within about 0.06 from the k-points and how they are summed.", "In meV per magnetic atom, the energy along a less that along c is made of −0.255 from spin–orbit coupling in second variation with smearing, −0.081 from removing the smearing and +0.001 from the dipolar fields between the atoms (without a sample's shape). Half the change in each element's spin–orbit energy is Zr −0.067, Co −0.171, P +0.000. That splits what two elements cause together equally between them, and would add up to the first part if second order were exact.", "Orbital moments are means over a site's atoms, projected on orthogonalised (Löwdin) atomic orbitals, in second variation, and positive where parallel to the atom's spin.", "The dipolar part is summed over the spin density of the run without spin–orbit coupling. It leaves out each atom's field on itself, taking an atom to be all the points that lie nearest to it.", "In its projected form, r²SCAN sees the spin density only along the direction that is being tested, so a tilt of the spins away from that direction has no exchange field.", "The finest k-mesh has 1,792 points. The directions' energies are summed on it by tetrahedra, which have no smearing but converge more slowly with the k-mesh. The density, the spin and orbital moments and the elements' shares have a Gaussian smearing of 0.1 eV. The PAW data and the cutoff, of 561 eV, are the defaults of the DFT code.", "The remaining notes are on the crystal's structure and ground state.", "The magnetic order is undecided, since the lowest states are too close to rank with confidence. DFT often gives a metal weak moments that the real one lacks, so this one's may not be real."]}, "run_times": {"this_property": ["r²SCAN single point (12 atoms, 224 k-points, spin-polarised): 57 s on 4 vCPUs (Intel Xeon).", "NumPy and SciPy, dipolar sum over the spin density: 10 s on 4 vCPUs (Intel Xeon).", "r²SCAN single point with force-theorem magnetic anisotropy, continued from the converged state (12 atoms, 224 k-points, 1,792-point k-mesh for the non-self-consistent bands, spin-polarised): 6.0 min on 4 vCPUs (Intel Xeon).", "Together these used 29 vCPU-minutes."]}}